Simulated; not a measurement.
{"material": "amorphous SiO₂/largely crystalline HfO₂ with an oxide layer of 75% Al and 25% Nb", "family": "dipole layers between amorphous silica and largely crystalline hafnia", "design": {"dopant": "Nb", "codopant": "Al", "share": 75}, "added_cations_1e14_per_cm2": {"Al": 5.44, "Nb": 1.81}, "method": "Learned potentials made this structure. NEP89 quenched the two films, and PET-MAD relaxed them, and then, with every mass set to 25 u, melted the middle of the stack at 5000 K, held it at 3200 K for 4.5 ps, cooled it to 1400 K in 9 ps and then to 100 K, and relaxed it. r²SCAN at 500 eV (PAW, Γ point, dipole correction) then relaxed it for up to 12 steps, towards 0.12 eV/Å. Atoms tagged 0 stayed where the potentials put them, and those tagged 2 moved as one body. The undoped stacks' and crystalline oxides' values were calculated beforehand in the DFT code, with the same PAW files. A threshold shift is the vacuum step of a blank, which is the same stack with a layer of HfO₂, less this stack's.", "check_against_measurements": "This method missed its check: for six elements, differences between mean shifts were 0.32 V off, where 0.25 was allowed and predicting no change gives 0.44. That supports a large change's direction, and not its size. The other quantities are unchecked. Measured with Al alone, in other stacks: +40 mV for each 10¹⁴/cm² (Suarez-Segovia et al., IEEE Electron Device Letters), and +0.12 V for 0.56 nm of its oxide (Zheng et al., IEEE Transactions on Electron Devices, 2022). No measured shift was compared for Nb.", "limits": "There is no silicon channel, gate metal or fixed charge, and the layer was put at the interface by hand. The potentials have no explicit long-range electrostatics. PET-MAD's energies favour large dipoles more than r²SCAN's do, so it probably exaggerates differences between layers. The slab's free faces can set its gap. The melt's height is fixed by an assumed volume for each oxide, which the added thickness mostly repeats.", "note": "This is one small glass. Its step scatters from glass to glass by 0.6 to 1.2 V, depending on the layer, so only the mean of many is a prediction. A state's shares are as the DFT code divides it among the atoms, and another division would give other shares.", "zero_of_the_shifts": "The blank only adds HfO₂ to HfO₂, which should shift nothing, yet its vacuum step lies 0.26 ± 0.05 V from that of the stack with no layer, for an unknown cause. So the zero of these shifts is unsure by about that much, and those from the blank were mostly more negative than the measured ones.", "threshold_shift_of_all_cells_V": {"mean": 0.291, "standard_error": 0.074, "cells": 128, "mean_from_the_stack_with_no_layer": 0.556}, "r2SCAN": {"vacuum_step_hafnia_less_silica_eV": -1.601, "slab_gap_eV": 3.964, "highest_filled_state_shares": {"O": 0.95, "Si": 0.0, "Hf": 0.05, "Al": 0.0, "Nb": 0.0}, "lowest_empty_state_shares": {"O": 0.32, "Si": 0.0, "Hf": 0.13, "Al": 0.0, "Nb": 0.54}, "threshold_shift_V": 0.186, "largest_force_left_eV_per_angstrom": 0.118, "dopants": {"Al": {"effective_coordination_number": 4.1, "oxygen_bond_angstrom": 1.774, "share_of_its_oxygens_on_Si": 0.29, "share_of_its_oxygens_on_Hf": 0.76}, "Nb": {"effective_coordination_number": 4.31, "oxygen_bond_angstrom": 1.9, "share_of_its_oxygens_on_Si": 0.56, "share_of_its_oxygens_on_Hf": 0.33}}, "Si_O_Si_bridges": 42, "oxygens_on_one_Si": 12, "O_O_bonds": 0}, "structure_from_the_learned_potentials": {"cell_angstrom": [10.5, 10.5, 29.0], "elements": "O O O O O Si Si O Si Si Si O Si Si O O O Si O Si Si O O Si Si Si O O O O O Si O O O O O O O O Si O O O Si O O O O O O O O Si O O O Si Si O Si Si Si O Si O Si O O O O O Hf O O O Hf O Hf O O O O O O O Hf O O O Hf Hf O O O O Hf O O O O O O Hf Hf O Hf O Hf O O Hf O O Hf Hf O O Hf O Hf O Hf O Hf O Hf O O Hf O Hf O O Hf O O O O O O O Hf Hf O Al O O O Al O O Al O Nb O Al O O Al O O O Al Nb O", "tags": "1010110000001111001011010011000100110011101000010101110010110100101101102112222212121122122122212121111111122221112221122112111222121212212112111111111111111111111111", "positions_angstrom": [[0.101, 7.373, 10.857], [6.463, 9.793, 5.376], [7.245, 3.829, 12.142], [7.145, 3.904, 5.757], [6.26, 3.842, 19.18], [9.257, 0.759, 9.087], [5.062, 9.721, 6.214], [4.737, 3.018, 6.3], [2.286, 0.317, 6.294], [1.471, 7.931, 7.562], [6.609, 5.971, 8.649], [3.157, 4.156, 8.03], [1.671, 7.19, 10.463], [8.626, 4.67, 12.154], [1.676, 8.161, 9.167], [3.465, 5.162, 12.838], [5.326, 6.929, 8.274], [5.747, 4.28, 6.492], [2.613, 7.502, 11.759], [3.699, 2.698, 7.49], [9.975, 8.88, 10.988], [5.184, 2.447, 11.144], [3.79, 0.089, 5.658], [3.521, 3.651, 13.518], [8.681, 3.822, 6.325], [6.807, 9.943, 8.643], [9.68, 9.82, 9.693], [6.284, 7.776, 12.39], [4.597, 8.189, 6.104], [6.177, 4.528, 8.042], [0.676, 4.201, 8.669], [3.901, 2.026, 10.254], [8.748, 3.639, 7.944], [8.982, 10.395, 5.437], [1.068, 9.462, 16.103], [6.913, 6.402, 10.2], [1.889, 9.407, 7.005], [8.011, 6.479, 7.928], [9.776, 2.107, 9.842], [7.616, 0.79, 9.072], [2.167, 4.318, 9.29], [4.516, 2.015, 8.708], [5.097, 3.25, 13.61], [9.978, 0.842, 7.653], [9.97, 1.032, 6.037], [5.452, 10.163, 7.753], [8.366, 7.775, 5.614], [2.678, 3.144, 10.279], [2.732, 6.909, 7.31], [0.556, 9.76, 11.794], [0.962, 0.732, 5.429], [2.815, 3.934, 14.972], [3.155, 0.705, 10.88], [2.705, 6.59, 13.108], [9.45, 2.54, 5.678], [2.49, 1.681, 7.167], [8.465, 8.466, 11.531], [7.912, 9.303, 5.955], [6.963, 7.884, 10.953], [6.47, 9.024, 9.918], [9.066, 6.73, 6.669], [9.986, 2.419, 13.977], [4.341, 6.862, 6.965], [4.889, 5.607, 6.06], [6.114, 2.698, 12.445], [9.337, 5.275, 5.987], [9.73, 3.652, 9.283], [6.87, 1.357, 12.904], [0.046, 7.358, 6.999], [2.178, 5.722, 10.047], [9.286, 4.505, 10.634], [7.828, 9.237, 7.589], [9.575, 9.392, 22.084], [1.814, 5.781, 19.374], [4.213, 4.931, 17.663], [0.188, 0.642, 21.805], [6.907, 7.642, 23.175], [5.755, 2.392, 23.614], [4.316, 2.39, 22.095], [2.947, 9.384, 23.557], [9.543, 9.519, 19.894], [0.503, 5.893, 23.62], [1.674, 5.201, 16.676], [5.756, 5.896, 23.614], [9.159, 5.736, 19.737], [6.112, 0.687, 18.738], [6.908, 4.143, 23.18], [2.946, 5.887, 23.568], [6.726, 0.366, 15.683], [0.189, 4.141, 21.808], [9.572, 2.393, 22.087], [0.311, 5.616, 18.086], [2.91, 0.641, 21.609], [5.436, 4.14, 21.799], [2.947, 2.383, 23.573], [7.109, 9.095, 19.669], [9.574, 5.893, 22.083], [7.262, 4.648, 16.89], [0.504, 2.39, 23.624], [4.811, 2.79, 16.643], [4.005, 10.242, 15.593], [1.199, 6.168, 13.578], [7.351, 7.171, 15.141], [9.742, 2.065, 16.979], [7.431, 8.968, 16.26], [8.848, 10.053, 17.436], [2.45, 1.16, 19.31], [5.437, 7.639, 21.789], [4.318, 5.888, 22.094], [2.913, 7.628, 21.609], [8.194, 2.396, 23.552], [8.577, 7.742, 19.451], [3.885, 2.427, 20.045], [5.714, 9.084, 17.244], [1.656, 7.638, 23.194], [1.654, 4.137, 23.2], [8.163, 4.142, 21.595], [2.943, 8.012, 17.369], [0.659, 4.97, 14.981], [8.163, 0.646, 21.595], [6.904, 0.643, 23.178], [2.349, 3.096, 18.178], [5.162, 0.844, 16.85], [8.194, 9.393, 23.545], [3.411, 4.347, 19.5], [7.856, 7.34, 17.618], [8.062, 0.531, 19.377], [2.911, 4.13, 21.616], [0.504, 9.39, 23.622], [4.32, 9.389, 22.086], [9.121, 2.242, 20.065], [1.656, 0.638, 23.196], [3.568, 0.442, 18.016], [0.191, 7.643, 21.8], [8.196, 3.851, 19.317], [5.756, 9.392, 23.608], [8.195, 5.896, 23.547], [4.293, 9.058, 19.952], [8.165, 7.64, 21.593], [8.04, 2.082, 17.908], [4.225, 6.134, 20.014], [5.434, 0.642, 21.793], [0.366, 9.515, 17.982], [2.899, 7.687, 19.425], [0.302, 2.948, 15.329], [3.12, 3.877, 16.712], [10.407, 7.58, 18.343], [0.186, 1.507, 12.92], [0.539, 1.081, 18.146], [5.76, 4.065, 17.507], [8.064, 9.304, 14.207], [9.624, 3.896, 13.337], [7.997, 6.078, 16.334], [2.4, 10.095, 13.708], [2.815, 8.882, 15.642], [9.888, 3.827, 17.957], [7.613, 0.517, 14.181], [9.74, 5.826, 16.099], [3.252, 7.492, 14.375], [5.594, 9.49, 18.94], [1.764, 9.519, 19.411], [2.674, 2.416, 12.91], [8.506, 6.113, 12.826], [7.718, 7.63, 13.419], [1.875, 0.617, 12.389], [8.893, 1.594, 14.875]]}, "structure_after_r2SCAN": {"cell_angstrom": [10.5, 10.5, 29.0], "elements": "O O O O O Si Si O Si Si Si O Si Si O O O Si O Si Si O O Si Si Si O O O O O Si O O O O O O O O Si O O O Si O O O O O O O O Si O O O Si Si O Si Si Si O Si O Si O O O O O Hf O O O Hf O Hf O O O O O O O Hf O O O Hf Hf O O O O Hf O O O O O O Hf Hf O Hf O Hf O O Hf O O Hf Hf O O Hf O Hf O Hf O Hf O Hf O O Hf O Hf O O Hf O O O O O O O Hf Hf O Al O O O Al O O Al O Nb O Al O O Al O O O Al Nb O", "tags": "1010110000001111001011010011000100110011101000010101110010110100101101102112222212121122122122212121111111122221112221122112111222121212212112111111111111111111111111", "positions_angstrom": [[0.095, 7.32, 10.8], [6.463, 9.793, 5.376], [7.246, 3.774, 12.084], [7.145, 3.904, 5.757], [6.154, 3.716, 19.018], [9.257, 0.748, 9.086], [5.062, 9.721, 6.214], [4.737, 3.018, 6.3], [2.286, 0.317, 6.294], [1.471, 7.931, 7.562], [6.609, 5.971, 8.649], [3.157, 4.156, 8.03], [1.673, 7.172, 10.429], [8.62, 4.621, 12.098], [1.684, 8.173, 9.161], [3.477, 5.085, 12.704], [5.326, 6.929, 8.274], [5.747, 4.28, 6.492], [2.628, 7.479, 11.713], [3.699, 2.698, 7.49], [9.968, 8.826, 10.945], [5.153, 2.424, 11.121], [3.79, 0.089, 5.658], [3.533, 3.587, 13.413], [8.681, 3.822, 6.325], [6.807, 9.943, 8.643], [9.66, 9.799, 9.679], [6.265, 7.745, 12.353], [4.597, 8.189, 6.104], [6.177, 4.528, 8.042], [0.676, 4.201, 8.669], [3.876, 1.995, 10.232], [8.748, 3.639, 7.944], [8.982, 10.395, 5.437], [1.08, 9.304, 15.978], [6.909, 6.374, 10.198], [1.889, 9.407, 7.005], [8.011, 6.479, 7.928], [9.787, 2.094, 9.837], [7.615, 0.789, 9.078], [2.164, 4.299, 9.283], [4.516, 2.015, 8.708], [5.116, 3.227, 13.57], [9.978, 0.842, 7.653], [9.97, 1.032, 6.037], [5.452, 10.163, 7.753], [8.366, 7.775, 5.614], [2.65, 3.108, 10.263], [2.732, 6.909, 7.31], [0.56, 9.681, 11.756], [0.962, 0.732, 5.429], [2.772, 3.889, 14.83], [3.15, 0.633, 10.782], [2.725, 6.507, 13.017], [9.45, 2.54, 5.678], [2.49, 1.681, 7.167], [8.463, 8.403, 11.496], [7.912, 9.303, 5.955], [6.95, 7.86, 10.924], [6.467, 9.011, 9.905], [9.066, 6.73, 6.669], [9.995, 2.34, 13.878], [4.341, 6.862, 6.965], [4.889, 5.607, 6.06], [6.11, 2.656, 12.398], [9.337, 5.275, 5.987], [9.738, 3.632, 9.261], [6.851, 1.297, 12.821], [0.046, 7.358, 6.999], [2.192, 5.708, 10.022], [9.28, 4.494, 10.591], [7.828, 9.237, 7.589], [9.473, 9.261, 21.927], [1.768, 5.644, 19.228], [4.155, 4.846, 17.501], [0.086, 0.511, 21.648], [6.805, 7.511, 23.018], [5.653, 2.261, 23.457], [4.214, 2.259, 21.938], [2.845, 9.252, 23.4], [9.48, 9.401, 19.741], [0.401, 5.761, 23.463], [1.612, 5.103, 16.551], [5.654, 5.764, 23.457], [9.082, 5.608, 19.587], [6.051, 0.568, 18.605], [6.806, 4.012, 23.023], [2.844, 5.756, 23.411], [6.719, 0.288, 15.577], [0.087, 4.009, 21.651], [9.471, 2.261, 21.93], [0.252, 5.493, 17.965], [2.808, 0.509, 21.452], [5.334, 4.009, 21.641], [2.845, 2.252, 23.416], [7.053, 8.975, 19.514], [9.472, 5.761, 21.926], [7.229, 4.552, 16.796], [0.402, 2.258, 23.467], [4.755, 2.696, 16.487], [4.047, 10.121, 15.438], [1.212, 6.094, 13.468], [7.3, 7.079, 15.027], [9.701, 1.964, 16.852], [7.388, 8.871, 16.139], [8.815, 9.94, 17.294], [2.389, 1.015, 19.143], [5.335, 7.507, 21.632], [4.216, 5.757, 21.937], [2.811, 7.497, 21.452], [8.092, 2.265, 23.395], [8.519, 7.621, 19.308], [3.808, 2.283, 19.893], [5.674, 8.977, 17.107], [1.554, 7.506, 23.036], [1.552, 4.006, 23.043], [8.061, 4.011, 21.438], [2.978, 7.888, 17.239], [0.613, 4.894, 14.847], [8.061, 0.515, 21.438], [6.802, 0.512, 23.021], [2.306, 2.987, 18.013], [5.133, 0.758, 16.714], [8.093, 9.262, 23.388], [3.38, 4.21, 19.34], [7.816, 7.235, 17.482], [8.001, 0.409, 19.226], [2.809, 3.999, 21.459], [0.403, 9.259, 23.464], [4.218, 9.257, 21.929], [9.024, 2.127, 19.906], [1.554, 0.507, 23.039], [3.506, 0.323, 17.84], [0.089, 7.512, 21.642], [8.096, 3.736, 19.138], [5.654, 9.261, 23.45], [8.093, 5.765, 23.39], [4.227, 8.937, 19.797], [8.063, 7.509, 21.435], [7.975, 1.965, 17.738], [4.173, 6.005, 19.861], [5.332, 0.511, 21.636], [0.316, 9.391, 17.826], [2.849, 7.548, 19.267], [0.305, 2.856, 15.232], [3.052, 3.805, 16.563], [10.367, 7.458, 18.206], [0.234, 1.469, 12.819], [0.495, 0.962, 17.999], [5.693, 3.977, 17.341], [8.067, 9.227, 14.115], [9.629, 3.827, 13.259], [7.951, 5.981, 16.206], [2.425, 10.0, 13.619], [2.848, 8.771, 15.533], [9.833, 3.702, 17.832], [7.599, 0.432, 14.079], [9.689, 5.727, 15.973], [3.291, 7.372, 14.293], [5.536, 9.37, 18.797], [1.706, 9.39, 19.252], [2.742, 2.313, 12.825], [8.512, 6.053, 12.784], [7.718, 7.57, 13.342], [1.901, 0.53, 12.309], [8.89, 1.506, 14.747]]}, "run_times": ["melt and quench of 2 cells with the learned potential PET-MAD, 64 runs (166 atoms): 2,433 to 7,485 s each on 4 vCPUs (AMD EPYC, Intel Xeon).", "r²SCAN relaxation, 128 runs (166 atoms): 93 to 1,123 s each on 16 vCPUs (AMD EPYC, Intel Xeon).", "HSE06 single point, 4 runs (166 atoms): 483 to 681 s each on 16 vCPUs (AMD EPYC)."]}